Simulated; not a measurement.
{"formula": "Bi2CuF11", "space_group": "P-1", "property": "relaxed structure and formation energy", "method": {"name": "r²SCAN+U (U = 3 eV on Cu)", "program": "dft", "known_error": "On oxides, oxysalts and halides of mono- and divalent Cu in our tests, each left out of the fit of its elements' energies, it missed measured formation enthalpies by 0.02 eV per atom on average. Its competing phases and elements may have used any of our builds. Put on one zero, their energies agreed within 0.13 meV per atom in nine of ten, but about one magnetic run in fifty ended in another state."}, "notes": ["A learned potential took the relaxation's first steps, and DFT finished it. No distortion of lower symmetry was looked for, except any that an order of spins or orbitals brings, so the crystal may be unstable against one.", "The values with spin–orbit coupling rest on a further run, with no atom moved and the spins started along c. All the others leave it out. In our tests on four compounds of Pb, formation energies lay 0.12 eV per atom below measured enthalpies on average without the coupling, and 0.03 below with it.", "The hull is built from a list of measured and predicted phases of these elements, in the same method. Most of those were relaxed by a learned potential and then loosely by DFT, which in a few left the potential's cell as it was.", "The energies of the metals with a U, and of O₂, F₂ and Cl₂, each have a shift that is fitted to measured formation enthalpies.", "A label such as Bi1 counts that element's sites, in the structure's order.", "The formation energy is relative to rhombohedral Bi, Cu's fitted energy and F₂'s fitted energy.", "Our list of phases has no other structure of this formula, so none was compared.", "Its gap is called direct or indirect in the zone of the magnetic cell, which is twice as large as the crystal's primitive cell and folds its bands.", "In our tests on five chlorides and bromides, the gap in r²SCAN with a U was up to 1.5 eV too narrow. We have tested no fluoride, whose gap may be several eV too narrow.", "r²SCAN+U can choose the wrong magnetic order, or give one to a crystal that really has none.", "Where Cu is beyond divalent, the gap and the moments can be false: r²SCAN with a U gave both to LaCuO₃, whose films are paramagnetic metals (Wang et al., arXiv:2504.07369, 2025).", "With a U, an order of the d orbitals can distort a crystal far more than it really does."], "caution": "Some of these results are doubtful; see the notes after them.", "structure": {"cell": {"a": 7.72, "b": 7.992, "c": 8.294, "alpha": 105.88, "beta": 105.95, "gamma": 114.71}, "sites": [["Bi", "2i", 0.0952, 0.3807, 0.6927], ["Bi", "2i", 0.3111, 0.0998, 0.2012], ["Cu", "2i", 0.4177, 0.6644, 0.2513], ["F", "1a", 0, 0, 0], ["F", "1g", 0, 0.5, 0.5], ["F", "2i", 0.0244, 0.8602, 0.5558], ["F", "2i", 0.0725, 0.8692, 0.2283], ["F", "2i", 0.1908, 0.6294, 0.3104], ["F", "2i", 0.2311, 0.5649, 0.9913], ["F", "2i", 0.2932, 0.9583, 0.9552], ["F", "2i", 0.2952, 0.352, 0.2196], ["F", "2i", 0.3522, 0.3247, 0.7958], ["F", "2i", 0.3811, 0.6732, 0.7395], ["F", "2i", 0.399, 0.246, 0.4852], ["F", "2i", 0.4722, 0.97, 0.293]], "relaxed_in": "r²SCAN+U (U = 3 eV on Cu)", "before_relaxation": {"source": "a calculated one from the Alexandria database", "space_group": "Ibam", "cell": {"a": 8.368, "b": 10.236, "c": 10.426}, "sites": [["Bi", "8j", 0.0869, 0.2976, 0], ["Cu", "4a", 0, 0, 0.25], ["F", "4d", 0.5, 0, 0], ["F", "8j", 0.1779, 0.6987, 0], ["F", "16k", 0.0276, 0.1279, 0.1266], ["F", "16k", 0.1824, 0.3738, 0.1663]]}}, "values": {"formation_energy_eV_per_atom": -1.99, "energy_above_hull_meV_per_atom": 66, "band_gap_eV": 0.11, "gap_is_direct": false, "least_direct_gap_eV": 0.39, "density_g_per_cm3": 5.73, "volume_Å3_per_atom": 14.3, "magnetic_order": "antiferromagnetic", "kind_of_order_is_decided_in_this_method": true, "net_moment_μB_per_formula_unit": 0.0, "formation_energy_with_spin_orbit_eV_per_atom": -1.91, "band_gap_with_spin_orbit_eV": 0.11, "dimensions_of_bonding": 3, "is_polar": false, "nearest_neighbours_Å": {"Cu–F": 1.88, "Bi–F": 1.98}, "neighbours": {"Bi1": "7 F at 2.03 to 2.28 Å", "Bi2": "7 F at 1.98 to 2.16 Å", "Cu": "6 F at 1.88 to 2.20 Å [CuF₆ octahedron, uneven bonds, angles 81 to 102°]", "F1, F2, F4 and F10": "2 Bi at 2.11 to 2.28 Å (162 to 180° apart)", "F3 and F7": "1 Bi at 1.98 to 2.03 Å", "F5, F6, F9 and F11": "1 Cu at 1.88 to 1.97 Å and 1 Bi at 2.08 to 2.21 Å (Cu–F–Bi 139 to 161°)", "F8 and F12": "1 Bi at 2.04 to 2.05 Å and 1 Cu at 2.17 to 2.20 Å (Bi–F–Cu 140 to 155°)"}, "shortest_distances_of_other_pairs_Å": {"Bi–Cu": 3.84}, "lowest_mixture_of_other_formulas": [{"formula": "Bi2CuF12", "space_group": "P-1", "share_of_atoms": 0.804, "formation_energy_eV_per_atom": -1.967, "structure_is_by_analogy": true}, {"formula": "BiF3", "space_group": "Pnma", "share_of_atoms": 0.143, "formation_energy_eV_per_atom": -2.628, "structure_is_from": "the Materials Project"}, {"formula": "CuF2", "space_group": "P2_1/c", "share_of_atoms": 0.054, "formation_energy_eV_per_atom": -1.878, "structure_is_from": "the Materials Project"}], "energy_above_that_mixture_meV_per_atom": 66}, "notes_on_the_results": {"notes": ["The crystal's relaxation began in space group Ibam with 28 atoms in the primitive cell, and didn't keep that symmetry.", "Through its 7 F, each Bi shares corners with 3 Bi and 3 Cu. Through its 6 F, Cu shares corners with 6 Bi.", "Occupations of the d shells' natural orbitals, out of 1 for each spin, with U = 3 eV on Cu: Cu, majority 1.00, 0.99 × 2, 0.98, 0.97 and minority 1.00, 0.99 × 2, 0.96, 0.22.", "The electrons with a U may settle in several states, and this is the lowest that a search found in this cell. The orbitals with a U have less symmetry than the starting structure, and the atoms were free to follow.", "Spin–orbit coupling changes the gap by at most a third, and on average narrows the direct gaps by under a third of the least one, so the bands are taken not to be inverted by it. Its band edges weren't searched for again with spin–orbit coupling, so its gap with that may be too wide."]}, "run_times": {"relaxation_and_ground_state": ["The learned potential PET-MAD, first guess at the structure, which DFT may not use (28 atoms): 15 s on 4 vCPUs (AMD EPYC).", "r²SCAN+U single point, 3 runs (28 atoms): from 22 s (4×4×4 k-mesh, light settings) to 30 s (3×3×3 k-mesh, spin-polarised) on 4 vCPUs (AMD EPYC), summing to 78 s.", "r²SCAN+U single point, 55 runs: from 13 s (28 atoms, 72 k-points, spin-polarised, light settings) to 4.7 min (56 atoms, 128 k-points, spin-polarised) on 16 vCPUs (AMD EPYC), summing to 51 min.", "r²SCAN+U search for the lowest filling of the orbitals, 2 runs (28 atoms, spin-polarised, light settings): 33 s (2×2×2 k-mesh) and 4.4 min (8 k-points) on 4 vCPUs (AMD EPYC).", "r²SCAN+U search for the lowest filling of the orbitals (56 atoms, 4 k-points, spin-polarised, light settings): 21 s on 16 vCPUs (AMD EPYC).", "r²SCAN+U relaxation, 11 runs (spin-polarised): from 48 s (28 atoms, 96 k-points, 7 steps) to 7.7 min (56 atoms, 48 k-points, 17 steps) on 16 vCPUs (AMD EPYC), summing to 31 min.", "r²SCAN+U single point with band energies, 4 runs (56 atoms, spin-polarised): from 44 s (18 k-points, bands at 15 k-points) to 4.2 min (80 k-points, bands at 134 k-points) on 16 vCPUs (AMD EPYC), summing to 9.6 min.", "r²SCAN+U+SOC single point with band energies (56 atoms, 18 k-points, bands at 15 k-points): 3.5 min on 16 vCPUs (AMD EPYC).", "Together these used 26 vCPU-hours."]}}